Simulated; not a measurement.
{"formula": "Li4Ni3Sn3Nb2O16", "space_group": "Cm", "property": "relaxed structure and formation energy", "method": {"name": "r²SCAN+U (U = 2.4 eV on Ni)", "program": "dft", "known_error": "On oxides and halides with a U in our tests, it missed measured formation enthalpies by 0.03 eV per atom and volumes by 1% on average. Its competing phases and elements may have used any of our builds. Put on one zero, their energies agreed within 0.13 meV per atom in nine of ten, but about one magnetic run in fifty ended in another state."}, "notes": ["A learned potential took the relaxation's first steps, and DFT finished it. No distortion of lower symmetry was looked for, except any that an order of spins or orbitals brings, so the crystal may be unstable against one.", "The values with spin–orbit coupling rest on a further run, with no atom moved and the spins started along c. All the others leave it out.", "The hull is built from a list of measured and predicted phases of these elements, in the same method. Most of those were relaxed by a learned potential and then loosely by DFT, which in a few left the potential's cell as it was.", "The energies of the metals with a U, and of O₂, F₂ and Cl₂, each have a shift that is fitted to measured formation enthalpies.", "A label such as Li1 counts that element's sites, in the structure's order.", "Our list of phases has no other structure of this formula, so none was compared.", "The relaxed crystal is itself among the listed phases, one from the Materials Project.", "Its gap is called direct or indirect in the zone of the magnetic cell, which is twice as large as the crystal's primitive cell and folds its bands.", "In our tests on oxides of divalent Mn or Ni, the gap in r²SCAN with a U was mostly too narrow, by up to 1.8 eV.", "r²SCAN+U can choose the wrong magnetic order, or give one to a crystal that really has none."], "structure": {"cell": {"a": 10.472, "b": 6.071, "c": 9.722, "beta": 90.77}, "sites": [["Li", "2a", 0, 0, 0], ["Li", "2a", 0.0093, 0, 0.4863], ["Li", "2a", 0.3183, 0, 0.4027], ["Li", "2a", 0.6631, 0, 0.9095], ["Ni", "2a", 0.1662, 0, 0.7165], ["Ni", "4b", 0.0769, 0.2552, 0.2136], ["Sn", "2a", 0.8226, 0, 0.218], ["Sn", "4b", 0.4106, 0.2475, 0.7163], ["Nb", "2a", 0.3182, 0, 0.0008], ["Nb", "2a", 0.643, 0, 0.48], ["O", "2a", 0.1649, 0, 0.0918], ["O", "2a", 0.3291, 0, 0.6041], ["O", "2a", 0.482, 0, 0.843], ["O", "2a", 0.5069, 0, 0.3548], ["O", "2a", 0.6597, 0, 0.1102], ["O", "2a", 0.8335, 0, 0.5967], ["O", "2a", 0.9947, 0, 0.3039], ["O", "2a", 0.999, 0, 0.815], ["O", "4b", 0.0782, 0.2541, 0.5948], ["O", "4b", 0.2338, 0.2816, 0.3539], ["O", "4b", 0.259, 0.2206, 0.8487], ["O", "4b", 0.4067, 0.247, 0.0906]], "relaxed_in": "r²SCAN+U (U = 2.4 eV on Ni)", "before_relaxation": {"source": "a calculated one from the Materials Project", "space_group": "Cm", "cell": {"a": 10.591, "b": 6.143, "c": 9.845, "beta": 90.81}, "sites": [["Li", "2a", 0, 0, 0], ["Li", "2a", 0.0058, 0, 0.4858], ["Li", "2a", 0.3192, 0, 0.3996], ["Li", "2a", 0.6615, 0, 0.9082], ["Ni", "2a", 0.1642, 0, 0.7161], ["Ni", "4b", 0.077, 0.2555, 0.2138], ["Sn", "2a", 0.8219, 0, 0.2181], ["Sn", "4b", 0.4078, 0.2472, 0.7161], ["Nb", "2a", 0.3175, 0, 0.0009], ["Nb", "2a", 0.6413, 0, 0.4794], ["O", "2a", 0.1645, 0, 0.0929], ["O", "2a", 0.3261, 0, 0.6032], ["O", "2a", 0.4801, 0, 0.8428], ["O", "2a", 0.5063, 0, 0.352], ["O", "2a", 0.6583, 0, 0.111], ["O", "2a", 0.832, 0, 0.5953], ["O", "2a", 0.9953, 0, 0.3018], ["O", "2a", 0.9976, 0, 0.8137], ["O", "4b", 0.0763, 0.254, 0.5937], ["O", "4b", 0.2334, 0.281, 0.3534], ["O", "4b", 0.2561, 0.2205, 0.8482], ["O", "4b", 0.4068, 0.2468, 0.0897]]}}, "values": {"formation_energy_eV_per_atom": -2.144, "energy_above_hull_meV_per_atom": 40, "band_gap_eV": 2.57, "gap_is_direct": true, "least_direct_gap_eV": 2.57, "density_g_per_cm3": 5.38, "volume_Å3_per_atom": 11.04, "magnetic_order": "antiferromagnetic", "kind_of_order_is_decided_in_this_method": true, "net_moment_μB_per_formula_unit": 0.0, "formation_energy_with_spin_orbit_eV_per_atom": -2.141, "band_gap_with_spin_orbit_eV": 2.56, "dimensions_of_bonding": 3, "is_polar": true, "nearest_neighbours_Å": {"Li–O": 1.78, "Nb–O": 1.84, "Ni–O": 1.98, "Sn–O": 1.98}, "neighbours": {"Li1": "4 O (1 at 1.80, 1 at 1.93 and 2 at 2.03 Å) [LiO₄ tetrahedron, uneven bonds, angles 98 to 117°]", "Li2": "4 O (1 at 1.78, 2 at 2.00 and 1 at 2.14 Å) [LiO₄, with angles of 92, 101, 116 and 124°]", "Li3": "4 O (1 at 1.96, 2 at 1.98 and 1 at 2.04 Å) [LiO₄ tetrahedron, angles 101 to 119°]", "Li4": "4 O (1 at 1.95, 1 at 2.00 and 2 at 2.06 Å) [LiO₄ tetrahedron]", "Ni1 and Ni2": "6 O at 1.98 to 2.16 Å [NiO₆ octahedron, angles 79 to 96°]", "Sn1 and Sn2": "6 O at 1.98 to 2.17 Å [SnO₆ octahedron, angles 78 to 98°]", "Nb1 and Nb2": "6 O at 1.84 to 2.32 Å [NbO₆ octahedron, uneven bonds, angles 75 to 101°]", "O1 and O4": "1 Nb at 1.84 to 1.86 Å, 1 Li at 1.93 to 2.04 Å and 2 Ni at 2.16 Å", "O2 and O8": "1 Li at 1.80 to 1.96 Å, 2 Sn at 2.03 to 2.04 Å and 1 Ni at 2.01 to 2.04 Å", "O3 and O6": "1 Li at 2.00 to 2.14 Å, 2 Sn at 2.08 Å and 1 Nb at 2.28 to 2.32 Å", "O5 and O7": "1 Li at 1.78 to 1.95 Å, 1 Sn at 1.98 to 1.99 Å and 2 Ni at 1.98 to 2.00 Å", "O9, O10, O11 and O12": "1 Nb at 1.96 to 2.08 Å, 1 Li at 1.98 to 2.06 Å, 1 Sn at 2.06 to 2.17 Å and 1 Ni at 2.09 to 2.14 Å"}, "shortest_distances_of_other_pairs_Å": {"Li–Ni": 2.71, "Li–Sn": 2.84, "Ni–Sn": 2.97, "Ni–Ni": 2.97, "Sn–Sn": 3.01, "Ni–Nb": 3.06, "Sn–Nb": 3.19, "Li–Nb": 3.33, "Li–Li": 3.35}, "lowest_mixture_of_other_formulas": [{"formula": "SnO2", "space_group": "P4_2/mnm", "share_of_atoms": 0.321, "formation_energy_eV_per_atom": -1.968, "structure_is_from": "the Materials Project"}, {"formula": "Li3NbO4", "space_group": "I-43m", "share_of_atoms": 0.286, "formation_energy_eV_per_atom": -2.702, "structure_is_from": "the Materials Project"}, {"formula": "NiO", "space_group": "Fm-3m", "share_of_atoms": 0.214, "formation_energy_eV_per_atom": -1.234, "structure_is_from": "the Materials Project"}, {"formula": "LiNbO3", "space_group": "R3c", "share_of_atoms": 0.179, "formation_energy_eV_per_atom": -2.885, "structure_is_from": "the Materials Project"}], "energy_above_that_mixture_meV_per_atom": 40}, "notes_on_the_results": {"notes": ["Through its 4 O, each Li shares edges with 0 to 2 Ni and 0 to 2 Sn, and corners with 1 to 5 Ni, 1 to 5 Sn and 3 Nb. Through its 6 O, Ni1 shares edges with 1 Li, 4 Sn and 1 Nb, and corners with 4 Li and 2 Nb. Through its 6 O, Ni2 shares edges with 1 Li, 2 Ni, 2 Sn and 1 Nb, and corners with 4 Li and 2 Nb. Through its 6 O, Sn1 shares edges with 1 Li, 4 Ni and 1 Nb, and corners with 4 Li and 2 Nb. Through its 6 O, Sn2 shares edges with 1 Li, 2 Ni, 2 Sn and 1 Nb, and corners with 4 Li and 2 Nb. Through its 6 O, Nb1 shares edges with 1 Ni and 2 Sn, and corners with 6 Li, 4 Ni and 2 Sn. Through its 6 O, Nb2 shares edges with 2 Ni and 1 Sn, and corners with 6 Li, 2 Ni and 4 Sn.", "The formation energy is relative to bcc Li, Ni's fitted energy, grey Sn, bcc Nb and O₂'s fitted energy.", "Occupations of the d shells' natural orbitals, out of 1 for each spin, with U = 2.4 eV on Ni: Ni1, majority 1.00 × 4, 0.99 and minority 1.00 × 2, 0.99, 0.16, 0.15; Ni2, majority 1.00 × 3, 0.99 × 2 and minority 1.00 × 2, 0.99, 0.17, 0.12."]}, "run_times": {"relaxation_and_ground_state": ["The learned potential PET-OMat, first guess at the structure, which DFT may not use (28 atoms): 9 s on 4 vCPUs (Intel Xeon).", "r²SCAN+U single point, 2 runs (28 atoms, spin-polarised): 16 s (36 k-points) and 62 s (120 k-points) on 16 vCPUs (AMD EPYC).", "r²SCAN+U single point (28 atoms, 120 k-points, spin-polarised): 2.3 min on 4 vCPUs (Intel Xeon Platinum 8488C).", "r²SCAN+U relaxation (28 atoms, 36 k-points, spin-polarised, 8 steps): 2.0 min on 4 vCPUs (Intel Xeon Platinum 8488C).", "r²SCAN+U single point (28 atoms, 36 k-points, light settings): 15 s on 4 vCPUs (AMD EPYC).", "r²SCAN+U single point, 15 runs (spin-polarised): from 8 s (28 atoms, 36 k-points, light settings) to 78 s (56 atoms, 16 k-points, light settings) on 16 vCPUs, summing to 6.1 min.", "r²SCAN+U single point with band energies, 3 runs (56 atoms, spin-polarised): from 34 s (12 k-points, bands at 7 k-points) to 2.0 min (60 k-points, bands at 11 k-points) on 16 vCPUs (AMD EPYC), summing to 4.2 min.", "r²SCAN+U+SOC single point with band energies (56 atoms, 12 k-points, bands at 7 k-points): 9.9 min on 16 vCPUs (AMD EPYC).", "Together these used 6.0 vCPU-hours."]}}